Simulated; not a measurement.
{"formula": "Mo6PCl17", "space_group": "Imm2", "property": "orbital make-up of the electronic states", "method": {"name": "r²SCAN+U+rVV10 (U = 2.7 eV on Mo), with Löwdin's projections of the states", "program": "our DFT code", "known_error": "In our tests on eleven compounds of Cr to Ni, VASP's U, which acts on other orbitals than our DFT code's, gave the d states 1 to 9 points more of the valence edge, in one made the lowest empty state another band's, and moved the d states' centre up by up to 0.4 eV and the anion's p down by up to 0.6 in the five where those were compared, while another choice of orbitals often changes a share by 10 to 60% of itself."}, "notes": ["Our DFT code projects the states on free atoms' orbitals, made orthogonal by Löwdin's method, and our own script averages over energy, so counts and shares are approximate.", "A shell's centre is the mean energy of the middle 80% of its filled states, over all its element's atoms, and its marks are the means around their 10% and 90% points. Its count includes its share of the bonds, so a formally empty shell has one too.", "Energies are from the valence-band top, and states are counted down to −17 eV. A shell may have gaps between its marks, so its centre is a mean and needn't be a level. Weight in a distant band can pull a mark far out, and the centre too.", "The U lowers the filled states of the shell that it acts on and raises the empty ones, so these figures depend on its size.", "The shares of the highest filled and the lowest empty state are means over any states that are degenerate with them. Those within 0.3 eV can differ, since a flatter band nearby can outweigh that state.", "The rest of the states lies in shells that aren't named, such as most elements' outer s, or in no orbital, as between the atoms. Most metals' empty p shells aren't projected on, so their neighbours' counts and shares take in part of that weight.", "The remaining notes are on the crystal's structure and ground state.", "r²SCAN+U+rVV10 can choose the wrong magnetic order, or give one to a crystal that really has none."], "caution": "The crystal's structure or ground state is in some doubt; see the notes after the results.", "values": {"filled_shells": {"Mo 4d": {"electrons_per_atom": 4.6, "centre_eV": -3.17, "lower_mark_eV": null, "upper_mark_eV": -0.5}, "P 3p": {"electrons_per_atom": 3.8, "centre_eV": -2.57, "lower_mark_eV": -5.0, "upper_mark_eV": -0.6}, "Cl 3p": {"electrons_per_atom": 5.3, "centre_eV": -2.74, "lower_mark_eV": -4.6, "upper_mark_eV": -0.9}}, "shares_within_0.3_eV_of_the_valence_band_top_percent": {"Cl 3p": 63, "Mo 4d": 31, "P 3p": 4, "the rest": 2}, "shares_within_0.3_eV_of_the_conduction_band_bottom_percent": {"Mo 4d": 45, "Cl 3p": 33, "P 3p": 20, "the rest": 2}, "shares_of_the_highest_filled_state_percent": {"Cl 3p": 69, "Mo 4d": 30, "the rest": 1}, "shares_of_the_lowest_empty_state_percent": {"Mo 4d": 42, "Cl 3p": 34, "P 3p": 22, "the rest": 2}}, "structure": {"cell": {"a": 7.169, "b": 16.537, "c": 9.834}, "sites": [["Mo", "4c", 0.2549, 0, 0], ["Mo", "4d", 0, 0.0908, 0.4243], ["Mo", "4d", 0, 0.1558, 0.1381], ["P", "2a", 0, 0, 0.1927], ["Cl", "2a", 0, 0, 0.8321], ["Cl", "2b", 0, 0.5, 0.3204], ["Cl", "2b", 0, 0.5, 0.6763], ["Cl", "4c", 0.2368, 0, 0.52], ["Cl", "4d", 0, 0.1733, 0.6129], ["Cl", "4d", 0, 0.2958, 0.1168], ["Cl", "8e", 0.2567, 0.3303, 0.8151], ["Cl", "8e", 0.2538, 0.1476, 0.9739]], "relaxed_in": "r²SCAN+U+rVV10 (U = 2.7 eV on Mo)", "starting_structure": "a guess, made by putting other elements into another crystal's structure, and relaxing or resizing it with learned potentials"}, "ground_state": {"method": "r²SCAN+U+rVV10", "program": "our DFT code", "energy_above_hull_meV_per_atom": 198, "magnetic_order": "antiferromagnetic"}, "notes_on_the_results": {"notes": ["Part of Mo 4d lies far down, among the s bands, which pull its lower mark down to −7.0 eV, so that isn't given as a value.", "The remaining notes are on the crystal's structure and ground state.", "The crystal's relaxation moved far from the starting structure.", "The lowest calculated mixture of competing phases rests on the fitted energy of Mo, with which that metal's compounds are usually off by 0.1 eV for each of its atoms, and seldom by over 0.3. Alloys and other metal-rich compounds of Mo are left out in r²SCAN+U+rVV10, and one of them might lower the mixture.", "In its magnetic order, a distortion shifts atoms by up to 0.01 Å, which is averaged out in the structure that is given.", "The electrons with a U may settle in several states, and this is the lowest that a search found in this cell.", "A U works against bonds between atoms of Mo or W, and favours moments in their place. In this crystal, atoms of Mo or W have moments, and their polyhedra share edges or faces. Not all such neighbours really bond. But if these do, their moments, their couplings and the gap may be false, and a form with shorter bonds may be more stable.", "The gap in r²SCAN+U+rVV10 may be too narrow, but a U on Mo or W can also open a gap in a crystal that is really a metal."]}, "run_times": {"this_property": ["Our DFT code, r²SCAN+U+rVV10 single point with density of states (48 atoms, 48 k-points, 245-point k-mesh for the density of states, spin-polarised): 73 min on 16 vCPUs (Intel Xeon)."]}}